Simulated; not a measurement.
{"formula": "ZnSi0.25Ge0.75N2", "space_group": "Pna2_1", "property": "random alloy", "of": {"alloy": "ZnSi1-xGexN2", "x": 0.75}, "method": {"name": "r²SCAN on a special quasirandom cell of 128 atoms, at 0 K and without the entropy of mixing; the gap is HSE06's without spin–orbit coupling, self-consistent on one k-point, plus what a dense mesh adds in the end members, and with degenerate band edges averaged", "program": "The DFT code, and icet 4.0 for the arrangement", "known_error": "In our tests on 150 semiconductors to which it gave 1 to 4 eV, HSE06 missed the measured gap by 0.3 eV on average, and was up to about 1 eV too narrow in ionic ones; in 15 alloys, mostly of tetrahedral semiconductors, its bowing was 0.2 eV off on average."}, "notes": ["The distances are means over each shared site's 4 nearest atoms.", "The formation energy is relative to hcp Zn, diamond Si, diamond Ge and N₂ molecules."], "structure": {"cell": {"a": 5.393, "b": 6.381, "c": 5.146}, "sites": [["Zn", "4a", 0.0838, 0.1246, 0], [{"Si": 0.25, "Ge": 0.75}, "4a", 0.0756, 0.6254, 0.0008], ["N", "4a", 0.0634, 0.6073, 0.3563], ["N", "4a", 0.1003, 0.1432, 0.396]], "relaxed_in": "r²SCAN", "starting_structure": "one between the relaxed ZnSiN2 and ZnGeN2, both begun in the structure of ZnSiN2, which is a calculated one from the Materials Project"}, "values": {"band_gap_eV": 3.68, "band_gap_with_spin_orbit_eV": 3.68, "gap_type": "direct", "valence_top_at": "Γ", "conduction_bottom_at": "Γ", "bowing_at_this_x_eV": 0.3, "end_members_gaps_in_this_structure_eV": {"ZnSiN2": 4.85, "ZnGeN2": 3.25}, "mixing_energy_meV_per_atom": 4.8, "interaction_parameter_eV_per_shared_site": 0.103, "formation_energy_eV_per_atom": -0.489, "density_g_per_cm3": 5.81, "volume_Å3_per_atom": 11.07, "volume_above_vegards_law_percent": 0.0, "mean_nearest_neighbour_distances_Å": {"Si–N": 1.76, "Ge–N": 1.86}}, "ground_state": {"method": "r²SCAN", "program": "dft", "energy_above_hull_meV_per_atom": 5}, "notes_on_the_results": {"notes": ["The bowing is of the gap at Γ, which is 5.17 eV in ZnSiN2 and 3.25 in ZnGeN2.", "The structure is the supercell's average, in ZnSiN2's symmetry, and the atoms lie up to 0.12 Å from its sites. A learned potential took the relaxation's first steps, and DFT finished it."]}, "run_times": {"this_property": ["r²SCAN single point, 2 runs (16 atoms): 12 s (72 k-points, spin-polarised) and 28 s (240 k-points) on 4 vCPUs.", "r²SCAN relaxation (16 atoms, 72 k-points, 4 steps): 12 s on 4 vCPUs (Intel Xeon 6975P-C).", "r²SCAN single point with band energies (16 atoms, 72 k-points, bands at 93 k-points): 5 s on 16 vCPUs (AMD EPYC).", "r²SCAN single point with band energies, 3 runs (16 atoms, 72 k-points): from 6 s (bands at 17 k-points) to 11 s (bands at 10 k-points) on 4 vCPUs (AMD EPYC), summing to 24 s.", "The learned potential PET-MAD, first guess at the structure, which DFT may not use (16 atoms): 15 s on 4 vCPUs (AMD EPYC).", "r²SCAN single point, 4 runs (16 atoms): from 23 s (54 k-points, spin-polarised) to 49 s (64 k-points) on 4 vCPUs (Intel Xeon), summing to 2.0 min.", "r²SCAN relaxation (16 atoms, 54 k-points, 4 steps): 16 s on 4 vCPUs (Intel Xeon).", "r²SCAN relaxation (128 atoms, 2×2×2 k-mesh, 4 steps): 92 s on 16 vCPUs (Intel Xeon).", "r²SCAN single point with band energies, 2 runs: 12 s (16 atoms, 54 k-points, bands at 93 k-points) and 36 s (128 atoms, 1 k-point, bands at 4 k-points) on 16 vCPUs (Intel Xeon).", "r²SCAN single point with band energies, 3 runs (16 atoms, bands at 4 k-points): from 8 s (8 k-points) to 19 s (54 k-points) on 4 vCPUs (Intel Xeon), summing to 38 s.", "The learned potential PET-MAD, relaxations of the shaken end members, with the choice of their supercell (128 atoms): 50 s on 4 vCPUs (AMD EPYC).", "HSE06 single point with band energies, 4 runs (16 atoms, bands at 4 k-points): from 18 s (8 k-points) to 27 s (36 k-points) on 16 vCPUs, summing to 88 s.", "icet and the learned potential PET-MAD, search for a special quasirandom structure, and its relaxation to start DFT from (128 atoms): 47 s on 4 vCPUs (AMD EPYC).", "r²SCAN+SOC single point with band energies, 2 runs (16 atoms, 8 k-points, bands at 4 k-points): 16 to 61 s each on 4 vCPUs (Intel Xeon).", "HSE06 single point with unfolded bands (128 atoms, 1 k-point, bands at 3 k-points): 38 min on 16 vCPUs (Intel Xeon).", "Together these used 12 vCPU-hours.", "Its runs, timed or not, include those on its pure end members."]}}